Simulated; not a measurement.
{"formula": "CaHfZr2N4", "space_group": "Imma", "property": "plasma frequency and Fermi velocity", "method": {"name": "r²SCAN", "program": "The DFT code and BoltzTraP2 26.3.1", "known_error": "In our tests on 28 metals, its plasma frequencies missed the measured ones by 13% in the median and were mostly too high, most of all in the magnets Fe and FeSn, at 1.7 and 2.6 times the measured."}, "notes": ["BoltzTraP2 interpolated the bands from 9261 irreducible k-points. The sums over the Fermi surface are at 300 K, without spin–orbit coupling. The plasma frequency is Drude's, unscreened. All electrons are taken to have one mean free path λ, which isn't calculated. Correlations that make electrons heavier are left out."], "structure": {"cell": {"a": 6.522, "b": 6.568, "c": 9.232}, "sites": [["Ca", "4c", 0.25, 0.25, 0.25], ["Hf", "4a", 0, 0, 0], ["Zr", "4b", 0, 0, 0.5], ["Zr", "4d", 0.25, 0.25, 0.75], ["N", "8h", 0, 0.0171, 0.7526], ["N", "8i", 0.2439, 0.25, 0.9939]], "relaxed_in": "r²SCAN", "starting_structure": "a calculated one from the Alexandria database"}, "values": {"plasma_frequency_eV": 5.53, "rms_fermi_velocity_1e5_m_per_s": 8.17, "resistivity_times_mean_free_path_1e-16_ohm_m2": 13.7, "lowest_plasma_frequency_eV": 5.33, "highest_plasma_frequency_eV": 5.78, "resistivity_times_mean_free_path_along_best_axis_1e-16_ohm_m2": 12.8, "resistivity_times_mean_free_path_along_worst_axis_1e-16_ohm_m2": 14.6}, "ground_state": {"method": "r²SCAN", "program": "dft", "energy_above_hull_meV_per_atom": 42, "magnetic_order": "none"}, "notes_on_the_results": {"notes": ["The plasma frequency is 5.78 eV along b, 5.48 along c and 5.33 along a, with a root mean square of 5.53. On their own k-mesh, these sums have 0.22 states per eV and atom at the Fermi level.", "The resistivity times λ is 12.8 × 10⁻¹⁶ Ω m² along b, 13.9 along c and 14.6 along a, with a harmonic mean of 13.7."]}, "run_times": {"this_property": ["r²SCAN single point with band energies, 19 runs (16 atoms, 6×6×6 k-mesh): from 12 s (bands at 428 k-points) to 44 s (bands at 1,323 k-points) on 16 vCPUs, summing to 8.8 min.", "BoltzTraP2, band interpolation and Boltzmann transport, 4 runs (16 atoms): from 6 s (4 bands, 64 irreducible k-points) to 12 s (5 bands, 1,166 irreducible k-points) on 4 vCPUs (AMD EPYC), summing to 31 s.", "BoltzTraP2, band interpolation and Boltzmann transport, 2 runs (16 atoms, 5 bands): 39 s (3,375 irreducible k-points) and 4.7 min (9,261 irreducible k-points) on 32 vCPUs.", "Together these used 5.2 vCPU-hours."]}}